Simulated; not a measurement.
{"formula": "Ca2VO4", "space_group": "I-42d", "property": "electronic permittivity and Born charges", "method": {"name": "HSE06 perturbation theory, with the ions held, on the structure from r²SCAN+U (U = 1 eV on V), in its magnetic order", "program": "dft", "known_error": "In our tests of HSE06 on 15 magnetic insulators, beside four in which it gave no value or didn't finish, the electronic permittivity was typically 6% from the measured one, and no crystal's mean error was much over 10%, except in two compounds of Eu, whose values were 20 and 51% too high."}, "notes": ["The indices and the reflectance, at normal incidence, hold well below the gap and above the vibrations, and the polarisability is by Clausius and Mossotti's relation. A single permittivity is a mean over directions, and the single index and the reflectance follow from the mean electronic permittivity. The principal indices are listed lowest first, and the birefringence is their spread.", "Tensors have x along a and y in the plane of a and b, and a Born tensor is that of the atom at its site's listed position, with a row for each direction of the field.", "The structure's stability wasn't tested in HSE06.", "The remaining notes are on the crystal's structure and ground state.", "r²SCAN+U can choose the wrong magnetic order, or give one to a crystal that really has none.", "A U can give moments to a compound with one d electron that really has none, as it does the metal SrVO₃, and VO₂, whose ions really pair."], "caution": "Some of these results are doubtful; see the notes after them.", "values": {"electronic_permittivity": 3.17, "refractive_index": 1.78, "principal_refractive_indices": [1.724, 1.806, 1.806], "birefringence": 0.081, "reflectance_below_the_gap": 0.079, "electronic_polarisability_Å3_per_formula_unit": 10.4, "electronic_permittivity_tensor": [[3.26, 0, 0], [0, 3.26, 0], [0, 0, 2.97]], "born_charges_e": [{"site": "Ca", "mean": 2.37, "tensor": [[2.39, 0, 0], [0, 2.27, 0.98], [0, 0.61, 2.46]]}, {"site": "V", "mean": 3.45, "tensor": [[3.93, 0.04, 0], [-0.04, 3.93, 0], [0, 0, 2.48]]}, {"site": "O", "mean": -2.05, "tensor": [[-1.83, -0.26, 0.25], [-0.29, -2.47, 0.7], [0.19, 0.71, -1.85]]}]}, "structure": {"cell": {"a": 7.751, "c": 6.94}, "sites": [["Ca", "8d", 0.2878, 0.25, 0.125], ["V", "4a", 0, 0, 0], ["O", "16e", 0.0411, 0.2053, 0.888]], "relaxed_in": "r²SCAN+U (U = 1 eV on V)", "starting_structure": "a calculated one from the Alexandria database"}, "ground_state": {"method": "r²SCAN+U", "program": "dft", "energy_above_hull_meV_per_atom": 56, "magnetic_order": "antiferromagnetic"}, "notes_on_the_results": {"notes": ["Where the gap without exact exchange is narrow or closed, as it is here, HSE06's electronic permittivity can be far off.", "The remaining notes are on the crystal's structure and ground state.", "Another structure of this formula, one built by analogy with a form of Ca₂MnO₄, in space group I4_1/acd, lies 44 meV per atom below the crystal."]}, "run_times": {"this_property": ["HSE06 single point (14 atoms, 45 k-points, spin-polarised): 1.7 min on 16 vCPUs (AMD EPYC).", "HSE06 DFPT permittivity and Born charges with their ground state (14 atoms, 45 k-points, further k-points of its own for the field's response, spin-polarised): 2.4 min on 32 vCPUs (AMD EPYC).", "Together these used 1.7 vCPU-hours."]}}